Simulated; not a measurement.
{"formula": "Cs4MnAs2Cl12", "space_group": "R-3m", "property": "electric field gradients and quadrupole couplings", "method": {"name": "r²SCAN+U+rVV10 (U = 1.7 eV on Mn)", "program": "dft", "known_error": "In our tests on 74 crystals, none a known magnet or with a U, 83 quadrupole couplings lay typically 10% from the measured ones, but small ones can be far off, and in four salts with nearly degenerate d orbitals Fe's Mössbauer splittings were mostly 1.6 to 3 times too large."}, "notes": ["The gradients are for atoms at rest. Vzz is the tensor's principal value of largest size. A coupling is the size of eQVzz/h, for the isotope's tabulated quadrupole moment Q (Stone, IAEA, INDC(NDS)-0833, 2021). A site's number counts its element's sites in the structure's order.", "The gradients are those of the magnetic state, whose order, uneven filling of the orbitals or slight distortion can give a site a gradient or an asymmetry that the structure's symmetry forbids. Where it makes a site's atoms differ, the largest is given. An NQR line leaves out the hyperfine field of that order, which would split it.", "The remaining notes are on the crystal's structure and ground state.", "In our tests on five chlorides and bromides, the gap in r²SCAN with a U was up to 1.5 eV too narrow.", "r²SCAN+U+rVV10 can choose the wrong magnetic order, or give one to a crystal that really has none."], "caution": "The crystal's structure or ground state is in some doubt; see the notes after the results.", "values": {"sites": {"Cs1": {"Vzz_1e21_V_per_m2": -1.99, "asymmetry": 0.0, "isotope": "133Cs", "quadrupole_coupling_size_MHz": 0.165, "highest_NQR_line_MHz": 0.035}, "Cs2": {"Vzz_1e21_V_per_m2": 1.49, "asymmetry": 0.0, "isotope": "133Cs", "quadrupole_coupling_size_MHz": 0.124, "highest_NQR_line_MHz": 0.027}, "Mn": {"Vzz_1e21_V_per_m2": -0.25, "asymmetry": 0.01, "isotope": "55Mn", "quadrupole_coupling_size_MHz": 2.0, "highest_NQR_line_MHz": 0.6}, "As": {"Vzz_1e21_V_per_m2": -5.8, "asymmetry": 0.01, "isotope": "75As", "quadrupole_coupling_size_MHz": 43.6, "highest_NQR_line_MHz": 21.8}, "Cl1": {"Vzz_1e21_V_per_m2": 19.3, "asymmetry": 0.02, "Vzz_axis": "towards a neighbouring As", "isotope": "35Cl", "quadrupole_coupling_size_MHz": 38.2, "highest_NQR_line_MHz": 19.1}, "Cl2": {"Vzz_1e21_V_per_m2": 10.9, "asymmetry": 0.0, "Vzz_axis": "along its bonds to As and Mn", "isotope": "35Cl", "quadrupole_coupling_size_MHz": 21.6, "highest_NQR_line_MHz": 10.8}}}, "structure": {"cell": {"a": 7.303, "c": 35.617}, "sites": [["Cs", "6c", 0, 0, 0.1222], ["Cs", "6c", 0, 0, 0.3728], ["Mn", "3a", 0, 0, 0], ["As", "6c", 0, 0, 0.2445], ["Cl", "18h", 0.1544, 0.8456, 0.2092], ["Cl", "18h", 0.1621, 0.8379, 0.9589]], "relaxed_in": "r²SCAN+U+rVV10 (U = 1.7 eV on Mn)", "starting_structure": "a guess, made by putting other elements into another crystal's structure, and relaxing or resizing it with learned potentials"}, "ground_state": {"method": "r²SCAN+U+rVV10", "program": "dft", "energy_above_hull_meV_per_atom": 2, "magnetic_order": "antiferromagnetic", "kind_of_order_is_decided_in_this_method": false}, "notes_on_the_results": {"notes": ["By Löwdin's projections, Cl1's p orbital along the axis of Vzz holds 1.54 electrons, and the two across it 1.88 each on average; Cl2's p orbital along the axis of Vzz holds 1.74 electrons, and the two across it 1.88 each on average. These counts move charge from anions to cations, so they compare only between sites with like neighbours, and to about 0.03 electron. In our tests such counts followed large changes of a gradient, but not always those of about 10%.", "The remaining notes are on the crystal's structure and ground state.", "The magnetic order is undecided, since the lowest states are too close to rank with confidence. The spins lie 7.3 Å or more apart and hardly couple, so they would be paramagnetic at all but the lowest temperatures.", "The gap depends on the order: in r²SCAN+U+rVV10 and on the same k-points, another state, with a net moment of 5.0 μB per formula unit, has a gap that is 0.18 eV narrower."]}, "run_times": {"this_property": ["r²SCAN+U+rVV10 single point with electric field gradients (38 atoms, 64 k-points, spin-polarised): 76 s on 16 vCPUs (AMD EPYC).", "r²SCAN+U+rVV10 single point (38 atoms, 64 k-points, spin-polarised): 1.9 min on 16 vCPUs (AMD EPYC).", "Together these used 50 vCPU-minutes."]}}